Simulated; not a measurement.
{"material": "amorphous Ga₄₀In₃₂Zn₂₈ oxide", "family": "amorphous oxide semiconductors", "design": {"base": "Zn", "second": "In", "second_percent": 32, "third": "Ga", "third_percent": 40, "fourth": null, "fourth_percent": 0}, "nominal_atomic_percent": {"Ga": 16.95, "In": 13.56, "O": 57.63, "Zn": 11.86}, "method": "One cell of this glass, which learned potentials quenched from the melt and DFT then relaxed. One cell's values scatter about the glass's. Springs kept the hot anions from pairing. So fast a quench leaves more disorder than a real glass has, and the composition may really crystallise or unmix. VASP then calculated the cells in r²SCAN+rVV10 at one k-point, without spin. A cell counts as relaxed if no force is over 0.15 eV/Å. A learned potential proposes how the ions follow a strain or a field, and directions in which it slides are pinned. That can leave one cell's modulus a fifth too high. The moduli are Voigt's averages, an upper bound. Neighbours are counted within 1.32 times the cation's usual distance to its three nearest anions, and their means are over the cations. The mean bond length averages each kind of bond's median. The formation energy is from the elements' crystals and molecules, whose runs had their own cutoff and k-meshes, with no correction. The electrons' responses are plain r²SCAN's. ε∞ is from our DFT code, by perturbation theory on a 3×3×3 mesh, with the cells as VASP had relaxed them. The ions' part of κ is VASP's, with Born charges from a finite field at one k-point. The spectrum is VASP's, of independent electrons on a 3×3×3 mesh, with the empty bands raised by HSE06's shift. Tauc's line is fitted where α is 30,000 to 200,000 per cm, and no gap is given where it ends well below the cells' lowest transitions. The index is at 633 nm, from our DFT code's ε∞, with that spectrum's dispersion.", "check_against_measurements": {"summary": "Against measurements on dense films and bulk glasses of oxides and oxynitrides, this method's mean error, and its root-mean-square error in a change, were: density 1% low and 5% (45 cases); Young's modulus 18% low and 21% (29 cases); index 1% high and 3% (34 cases); dielectric constant κ 3% low and 37% (76 cases); Tauc gap 13% low and 23% (31 cases, and 1 with no value). Over amorphous materials of all sorts, they were 1% high and 2% for 50 bond lengths, and 1% high and 13% for 53 coordination numbers. No formation energy or thermal conductivity was compared. Those cases had ε∞ from VASP's finite field at one k-point, so the index and κ with our DFT code's ε∞ haven't been compared with measurements.", "properties": {"density": {"bar": "met", "least_change_taken_as_resolved": "12%"}, "Young's modulus": {"bar": "missed, with an error in a change of 21% (23% among films), against a bar of 11% and 64% for predicting no change", "least_change_taken_as_resolved": "26%"}, "refractive index": {"bar": "missed, with an error in a change of 4.1% among films, against a bar of 3.5% and 19% for predicting no change", "least_change_taken_as_resolved": "7%"}, "dielectric constant κ": {"bar": "missed, with an error in a change of 37% (45% among films), against a bar of 15% and 90% for predicting no change", "least_change_taken_as_resolved": "57%"}, "mean bond length": {"bar": "missed, with an error in a change of 2.7% among films, against a bar of 2% and 22% for predicting no change", "least_change_taken_as_resolved": "4%"}, "mean coordination number": {"bar": "missed, with an error in a change of 13% (15% among films), against a bar of 10% and 69% for predicting no change", "least_change_taken_as_resolved": "17%"}}}, "atoms_in_the_cell": {"Ga": 17, "In": 13, "O": 57, "Zn": 12}, "density_g_per_cm3": 5.958, "youngs_modulus_gpa": 115.759, "mean_coordination": 5.048, "mean_bond_length_angstrom": 2.031, "formation_energy_ev_per_atom": -1.821, "static_dielectric_constant": 14.142, "refractive_index": 2.064, "bulk_modulus_gpa": 113.296, "shear_modulus_gpa": 43.528, "electronic_dielectric_constant": 4.062, "hse06_gap_between_levels_at_gamma_ev": 2.531, "failures": [], "structure_from_the_learned_potential": {"cubic_cell_side_angstrom": 10.721, "positions_angstrom": {"Ga": [[3.562, 3.749, 10.143], [8.844, 2.449, 5.307], [9.097, 9.486, 1.51], [4.678, 0.782, 9.371], [5.65, 5.8, 8.399], [0.666, 0.967, 6.962], [8.052, 7.802, 6.537], [9.645, 6.254, 1.132], [4.268, 6.847, 1.585], [1.208, 8.138, 0.072], [9.319, 2.806, 8.741], [0.827, 10.563, 2.363], [6.689, 3.063, 7.324], [3.044, 5.483, 4.27], [5.033, 2.053, 1.632], [4.172, 8.394, 9.637], [7.6, 0.942, 10.678]], "In": [[7.231, 7.314, 2.865], [9.449, 10.156, 4.573], [7.478, 0.142, 7.234], [0.308, 5.374, 6.492], [6.812, 4.615, 0.297], [0.036, 8.473, 7.652], [3.568, 3.06, 6.87], [5.373, 9.913, 1.624], [1.309, 2.623, 4.382], [7.592, 8.326, 9.734], [2.343, 10.294, 5.053], [6.416, 5.392, 5.297], [9.836, 2.586, 1.568]], "O": [[6.724, 8.975, 7.673], [3.788, 2.336, 8.96], [6.853, 7.812, 4.997], [0.331, 9.012, 1.43], [2.092, 0.833, 3.34], [1.737, 6.42, 5.193], [8.817, 10.057, 10.356], [7.319, 10.665, 1.567], [3.765, 3.252, 1.281], [5.381, 1.012, 3.124], [3.943, 9.958, 8.676], [7.361, 3.558, 5.657], [6.66, 2.538, 0.925], [2.242, 1.577, 6.119], [10.511, 6.063, 2.783], [8.715, 8.758, 3.212], [0.738, 9.33, 4.037], [7.629, 5.48, 3.642], [10.401, 1.262, 5.341], [8.901, 4.597, 0.88], [2.925, 5.985, 2.494], [4.834, 4.997, 9.941], [9.117, 1.988, 10.445], [9.728, 0.389, 2.532], [8.711, 2.765, 3.352], [9.008, 7.572, 8.379], [8.44, 7.65, 0.953], [5.253, 4.369, 7.165], [7.509, 3.703, 8.892], [1.815, 4.112, 10.573], [4.933, 8.269, 2.733], [9.801, 7.051, 5.837], [6.54, 0.738, 9.192], [8.474, 1.952, 7.256], [5.696, 8.68, 10.634], [5.886, 6.032, 1.656], [9.046, 9.54, 6.542], [4.404, 0.637, 0.521], [2.228, 4.54, 7.462], [4.482, 6.286, 5.132], [1.196, 6.781, 7.977], [10.077, 4.493, 8.319], [0.485, 6.432, 0.127], [0.85, 3.406, 2.438], [7.008, 6.266, 9.657], [4.375, 7.255, 8.108], [7.119, 6.185, 7.088], [3.097, 3.712, 4.716], [0.865, 9.274, 9.437], [3.108, 7.778, 0.294], [10.361, 3.867, 5.193], [5.517, 1.599, 6.797], [0.879, 1.011, 0.817], [0.107, 1.591, 8.532], [1.217, 9.94, 6.769], [7.63, 0.703, 4.965], [4.359, 9.822, 5.416]], "Zn": [[8.489, 5.612, 8.477], [2.092, 2.349, 1.225], [7.477, 1.3, 3.015], [1.423, 5.162, 1.589], [1.026, 5.203, 9.213], [4.978, 8.114, 4.694], [9.347, 4.737, 3.702], [2.903, 6.374, 7.049], [0.21, 7.425, 4.159], [4.873, 9.132, 7.173], [5.52, 0.856, 5.033], [0.012, 0.225, 9.964]]}}, "structure_relaxed_by_dft": {"cubic_cell_side_angstrom": 10.683, "positions_angstrom": {"Ga": [[3.514, 3.754, 10.133], [8.809, 2.45, 5.29], [9.065, 9.435, 1.505], [4.643, 0.79, 9.328], [5.623, 5.797, 8.377], [0.681, 0.938, 6.942], [8.027, 7.775, 6.512], [9.587, 6.232, 1.099], [4.274, 6.79, 1.533], [1.199, 8.11, 0.041], [9.301, 2.809, 8.72], [0.828, 10.521, 2.348], [6.654, 3.04, 7.324], [3.022, 5.458, 4.236], [5.027, 2.058, 1.64], [4.127, 8.37, 9.583], [7.585, 0.923, 10.644]], "In": [[7.209, 7.291, 2.872], [9.422, 10.117, 4.565], [7.465, 0.141, 7.222], [0.299, 5.375, 6.465], [6.787, 4.58, 0.286], [0.047, 8.447, 7.623], [3.559, 3.043, 6.849], [5.323, 9.875, 1.618], [1.298, 2.627, 4.395], [7.551, 8.316, 9.693], [2.357, 10.277, 5.01], [6.368, 5.354, 5.295], [9.822, 2.573, 1.565]], "O": [[6.702, 8.941, 7.646], [3.771, 2.358, 8.937], [6.819, 7.821, 4.978], [0.321, 8.976, 1.405], [2.119, 0.865, 3.289], [1.692, 6.386, 5.133], [8.795, 10.023, 10.299], [7.289, 10.569, 1.568], [3.768, 3.278, 1.309], [5.363, 0.994, 3.119], [3.9, 9.938, 8.625], [7.277, 3.505, 5.622], [6.668, 2.501, 0.933], [2.255, 1.56, 6.093], [10.471, 6.042, 2.745], [8.769, 8.665, 3.232], [0.772, 9.315, 3.995], [7.622, 5.478, 3.681], [10.381, 1.251, 5.315], [8.874, 4.556, 0.864], [2.921, 5.957, 2.463], [4.78, 5.022, 9.931], [9.111, 1.967, 10.411], [9.68, 0.387, 2.524], [8.682, 2.75, 3.341], [8.989, 7.551, 8.365], [8.376, 7.631, 0.953], [5.226, 4.356, 7.158], [7.473, 3.685, 8.895], [1.765, 4.088, 10.558], [4.925, 8.213, 2.708], [9.76, 7.048, 5.812], [6.512, 0.735, 9.161], [8.45, 1.956, 7.236], [5.651, 8.645, 10.594], [5.894, 5.973, 1.667], [9.043, 9.533, 6.547], [4.363, 0.652, 0.525], [2.204, 4.517, 7.411], [4.431, 6.268, 5.161], [1.225, 6.774, 7.94], [10.041, 4.492, 8.28], [0.456, 6.416, 0.088], [0.847, 3.401, 2.468], [6.985, 6.253, 9.635], [4.363, 7.247, 8.055], [7.103, 6.155, 7.062], [3.109, 3.685, 4.693], [0.889, 9.279, 9.382], [3.081, 7.741, 0.287], [10.303, 3.852, 5.198], [5.468, 1.576, 6.797], [0.876, 1.036, 0.829], [0.139, 1.609, 8.499], [1.238, 9.878, 6.712], [7.601, 0.676, 4.959], [4.349, 9.788, 5.381]], "Zn": [[8.468, 5.608, 8.468], [2.138, 2.298, 1.35], [7.461, 1.274, 2.996], [1.396, 5.152, 1.584], [1.039, 5.192, 9.171], [4.939, 8.08, 4.663], [9.327, 4.712, 3.672], [2.918, 6.346, 6.982], [0.17, 7.42, 4.105], [4.856, 9.12, 7.137], [5.513, 0.848, 5.022], [0.026, 0.255, 9.936]]}}, "run_times": ["melt and quench on the learned potential PET-MAD-S 1.6, 6 runs (97 to 99 atoms): 9,890 to 11,165 s each on 4 vCPUs (AMD EPYC).", "r²SCAN response to a field in our DFT code, 4 runs (97 to 99 atoms): 27 to 32 s each on one H100."]}